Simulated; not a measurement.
{"fragment": "HCHO", "formula": "CH2O", "covered_by": "CH2CHCHCH2*, 2 in the cell, or 2.0 a nm²", "face": "Ru(0001)", "about": "Part of a network of reactions for the thermal atomic layer deposition of Ru on itself. The slab was cut from the crystal at rev-vdW-DF2's lattice (a = 2.711, c = 4.276 Å), and is 6.4 Å thick, with its lowest 50% of atoms held. In rev-vdW-DF2's tests of this slab with Cl, CO and an adatom, a finer k-mesh than the energies' moved an energy of adsorption by up to 0.01 eV (0.5%), a wider cell (where the site was the same) by 0.01 eV (0.6%), and more held layers by 0.07 eV (3.3%), where the percentages are of those energies' mean size.", "method": "Plane-wave PAW DFT in our DFT code. rev-vdW-DF2 made the structures and vibrations, from starts that learned potentials proposed, and r²SCAN+rVV10, optB88-vdW and RPBE are single points on those structures. optB88-vdW is close kin to rev-vdW-DF2, so their agreement shows little. RPBE has no dispersion, so it binds large fragments too weakly, to the slab and to each other. A star marks what is adsorbed. Energies are electronic, with no zero-point energy unless they say so. PET-MAD ran with D3 dispersion. The slab is Ru64, with its lowest 32 atoms held, in a cell of 1.02 nm² by 22.5 Å, with a dipole correction. Its k-mesh is 2×2 shifted for structures and 3×3 shifted for energies, which are extrapolated from a Gaussian smearing of 0.2 eV. Each energy had a search for lower electronic states. rev-vdW-DF2's also tested for a magnet, and the other methods have spin only where it found one. In a bond or a structure the slab's atoms are marked (s) and the layer's (l), and z is from the slab's highest atom under the layer alone. Atoms count as bonded within 1.22 times the sum of their covalent radii plus 0.1 Å, and hollows of different stacking aren't told apart. Wavenumbers are with the slab held still, so by the reduced mass the stretch of a bond to one of its atoms is too low, by up to about half where that atom is much the lighter. The layer is held still too, so the stretch of a heavy atom's bond to one of its light atoms can be several times too low. The layer's copies are spectators, and whatever the equation names is added to them. Every structure has that same count, which stay whole on the slab but are arranged anew, and its energy is taken against the layer alone, as its own search arranged it, which needn't be the lowest way. What is added can squeeze the spectators into the rest of a small cell, which can cost more than on a wide face at this coverage. Only a metal atom that is added, bare or in a complex, may bond to spectators, and not if one of its ligands is their like. Any other bond to one counts as another species, and so as another step. Whether such a layer would form, or last at a process's temperature, isn't tested here.", "the_layer_alone_in_rev-vdW-DF2": {"copies_by_their_bonds": {"C to 1 Ru (×2); C to 2 Ru; C to 3 Ru": 2}}, "known_errors": ["Against 9 binding energies of H, O and small molecules on Ru, Rh and Ir, derived from measurements, the mean absolute error was 0.33 eV (29% of the mean size) in rev-vdW-DF2, 0.49 (43%) in r²SCAN+rVV10, 0.33 (29%) in optB88-vdW and 0.29 (25%) in RPBE. In rev-vdW-DF2, all of them were too strong. RPBE's error is mostly that of NH₃ and two alkanes, which it binds too weakly or not at all. In rev-vdW-DF2, 7 differences between them of over 0.2 eV (0.61 on average) were 25% off, and 100% had the right sign. So rev-vdW-DF2 missed our pass mark (0.2 eV and 25%, with differences under 50% off and 85% right in sign). Trends between faces are barely tested. No measured case had a halogen, a precursor or a large ligand, or was on Mo or a compound.", "That check is of clean faces. Among spectators only two values were checked, water's binding among O on Ru and CO's barrier to burning among O on Rh (with 0.44 of a layer, against the measured 0.5), and the mean absolute error was 0.18 eV (20% of the mean size) in rev-vdW-DF2, 0.33 (37%) in r²SCAN+rVV10, 0.18 (21%) in optB88-vdW and 0.27 (30%) in RPBE. These are too few for a pass.", "A lower arrangement may exist. A fragment that is no step's reactant has seldom had such a start.", "Of 161 random states and tops on covered faces, a search twice as long from another seed found one lower by over 0.1 eV for 29 (18%), by 1.12 eV at most, and only a higher one for 25. It found one for 1 of the 2 that had none.", "In 14 random cases with no spin in the narrower cells, VASP's r²SCAN+rVV10 gave the saddles' heights over their two ends within 0.008 eV of this program's on average (1.0% of their mean size), and 0.04 eV at worst."], "search": "The learned potential PET-MAD relaxed 72 starts, and then 32 changes to the lowest. Another learned potential relaxed the lowest again. DFT relaxed 5 of the proposed structures.", "reaction": "HCHO(g) → HCHO*", "its_energy_eV": {"covered": {"rev-vdW-DF2": -1.5, "r²SCAN+rVV10": -1.71, "optB88-vdW": -1.47, "RPBE": -0.57, "range": "1.14 eV, 87% of their mean size (0.24 eV without RPBE)", "signs": "agree"}, "clean": {"rev-vdW-DF2": -1.39, "r²SCAN+rVV10": -1.61, "optB88-vdW": -1.36, "RPBE": -0.59}}, "rise_from_the_clean_face_eV": {"rev-vdW-DF2": -0.1, "r²SCAN+rVV10": -0.1, "optB88-vdW": -0.11, "RPBE": 0.02, "range": "0.13 eV, of values near zero (0.01 eV without RPBE)", "signs": "too near zero to tell"}, "in_rev-vdW-DF2": {"bonded": "C to 2 Ru; H to 1 Ru; O to 1 Ru", "bonded_on_the_clean_face": "C to 1 Ru; O to 2 Ru", "bonds_to_the_slab_Å": {"C1–Ru(s)": [2.18, 2.35], "H3–Ru(s)": [1.89], "O4–Ru(s)": [2.05]}, "own_bonds_Å": {"C1–H2": 1.11, "C1–H3": 1.2, "C1–O4": 1.36}, "bader_charge_e": -0.66, "bader_charges_e": {"C1": 0.35, "H2": 0.05, "H3": -0.05, "O4": -1.01}, "work_function_eV": {"the_layer_alone": 3.98, "with_it": 4.04}, "wavenumbers_cm-1": "167 182 297 383 433 498 1000 1031 1170 1429 1994 2871", "to_the_nearest_spectators_Å": ["O4–H(l) 2.27", "O4–H(l) 2.57"], "structure_Å": "C1 0.00 0.00 1.75; H2 -0.77 -0.13 2.53; H3 0.21 1.18 1.83; O4 1.13 -0.74 1.93; Ru(s) -1.06 -0.81 0.01; Ru(s) 0.29 1.51 -0.04; Ru(s) 1.66 -0.83 -0.04; H(l) 2.35 1.08 2.54; H(l) 3.07 -2.27 2.61"}, "run_times": ["a search for a fragment's layers with the learned potential PET-MAD (124 atoms): 1,649 s on 16 vCPUs (AMD EPYC).", "anneals by molecular dynamics, and relaxations with a learned potential, and not DFT (84 atoms): 85 s on one shared H100.", "relaxations with a learned potential, and not DFT, 2 runs (84 to 88 atoms): 1 to 2 s each on one shared H100.", "rev-vdW-DF2 relaxation of a slab in our DFT code, 9 runs (84 to 88 atoms): 66 to 235 s each on 16 vCPUs (AMD EPYC, Intel Xeon).", "rev-vdW-DF2 single point on a slab in our DFT code, with a search for lower electronic states, 4 runs (84 to 88 atoms): 41 to 842 s each on 16 vCPUs (AMD EPYC, Intel Xeon).", "a search for a fragment's poses with the learned potential PET-MAD (68 atoms): 86 s on 16 vCPUs (AMD EPYC).", "a search for a fragment's poses among spectators with the learned potential PET-MAD (88 atoms): 223 s on 16 vCPUs (AMD EPYC).", "r²SCAN+rVV10 single point on a slab in our DFT code, with a search for lower electronic states, 2 runs (84 to 88 atoms): 129 to 284 s each on 16 vCPUs (AMD EPYC, Intel Xeon).", "optB88-vdW single point on a slab in our DFT code, with a search for lower electronic states, 2 runs (84 to 88 atoms): 76 to 182 s each on 16 vCPUs (AMD EPYC, Intel Xeon).", "RPBE single point on a slab in our DFT code, with a search for lower electronic states, 2 runs (84 to 88 atoms): 55 to 71 s each on 16 vCPUs (Intel Xeon).", "rev-vdW-DF2 force constants of an adsorbate by finite differences in our DFT code (88 atoms): 862 s on 16 vCPUs (Intel Xeon)."]}